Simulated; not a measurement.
{"material": "amorphous SiO₂/largely crystalline HfO₂ with an oxide layer of 75% Lu and 25% Ge", "family": "dipole layers between amorphous silica and largely crystalline hafnia", "design": {"dopant": "Ge", "codopant": "Lu", "share": 75}, "added_cations_1e14_per_cm2": {"Ge": 1.81, "Lu": 5.44}, "method": "Learned potentials made this structure. NEP89 quenched the two films, and PET-MAD relaxed them, and then, with every mass set to 25 u, melted the middle of the stack at 5000 K, held it at 3200 K for 4.5 ps, cooled it to 1400 K in 9 ps and then to 100 K, and relaxed it. r²SCAN at 500 eV (PAW, Γ point, dipole correction) then relaxed it for up to 12 steps, towards 0.12 eV/Å. Atoms tagged 0 stayed where the potentials put them, and those tagged 2 moved as one body. The undoped stacks' and crystalline oxides' values were calculated beforehand in the DFT code, with the same PAW files. A threshold shift is the vacuum step of a blank, which is the same stack with a layer of HfO₂, less this stack's.", "check_against_measurements": "This method missed its check: for six elements, differences between mean shifts were 0.32 V off, where 0.25 was allowed and predicting no change gives 0.44. That supports a large change's direction, and not its size. The other quantities are unchecked. No measured shift was compared for Ge. No measured shift was compared for Lu.", "limits": "There is no silicon channel, gate metal or fixed charge, and the layer was put at the interface by hand. The potentials have no explicit long-range electrostatics. PET-MAD's energies favour large dipoles more than r²SCAN's do, so it probably exaggerates differences between layers. The slab's free faces can set its gap. The melt's height is fixed by an assumed volume for each oxide, which the added thickness mostly repeats.", "note": "This is one small glass. Its step scatters from glass to glass by 0.6 to 1.2 V, depending on the layer, so only the mean of many is a prediction. A state's shares are as the DFT code divides it among the atoms, and another division would give other shares.", "zero_of_the_shifts": "The blank only adds HfO₂ to HfO₂, which should shift nothing, yet its vacuum step lies 0.26 ± 0.05 V from that of the stack with no layer, for an unknown cause. So the zero of these shifts is unsure by about that much, and those from the blank were mostly more negative than the measured ones. This layer's mean shift is negative from the blank and positive from the stack with no layer, so the calculation doesn't show which way it moves a threshold.", "threshold_shift_of_all_cells_V": {"mean": -0.256, "standard_error": 0.082, "cells": 127, "mean_from_the_stack_with_no_layer": 0.015}, "r2SCAN": {"vacuum_step_hafnia_less_silica_eV": 1.567, "slab_gap_eV": 2.172, "highest_filled_state_shares": {"O": 0.95, "Si": 0.0, "Hf": 0.04, "Lu": 0.01, "Ge": 0.0}, "lowest_empty_state_shares": {"O": 0.6, "Si": 0.39, "Hf": 0.0, "Lu": 0.01, "Ge": 0.0}, "threshold_shift_V": -2.956, "largest_force_left_eV_per_angstrom": 0.085, "dopants": {"Ge": {"effective_coordination_number": 4.23, "oxygen_bond_angstrom": 1.781, "share_of_its_oxygens_on_Si": 0.62, "share_of_its_oxygens_on_Hf": 0.25}, "Lu": {"effective_coordination_number": 4.71, "oxygen_bond_angstrom": 2.172, "share_of_its_oxygens_on_Si": 0.42, "share_of_its_oxygens_on_Hf": 0.54}}, "Si_O_Si_bridges": 41, "oxygens_on_one_Si": 13, "O_O_bonds": 0}, "structure_from_the_learned_potentials": {"cell_angstrom": [10.5, 10.5, 29.0], "elements": "O O O Si O O Si Si O O O O O O Si O O Si Si O O O Si O O Si Si Si Si O O O Si Si O O O O O O O O O Si O Si O O O O O O Si Si Si O Si O Si O Si O O Si O Si Si O O O O O O O Hf O O O Hf O O O Hf O O O O Hf Hf Hf O Hf Hf Hf O Hf Hf O Hf O Hf Hf O O O Hf Hf O O O O O Hf O O O Hf O O O Hf Hf O Hf O Hf Hf O O O O O O O O O Hf O O O O O O O O O Lu Ge O O O O Lu O Lu O O O Lu O Lu O Lu O Ge", "tags": "001010111011001110000110000011110101011110001100110011000111111100001100212122211211121222112121112111212212211112122212222121111112221122221212111111111111111111111", "positions_angstrom": [[1.993, 1.491, 8.858], [4.124, 2.274, 7.461], [3.081, 8.123, 11.773], [9.264, 4.665, 5.937], [5.021, 7.698, 13.499], [5.684, 2.677, 5.43], [5.346, 10.429, 9.278], [3.572, 4.143, 11.203], [7.435, 8.323, 12.248], [8.797, 4.752, 7.492], [6.031, 9.352, 10.187], [0.812, 5.786, 9.748], [2.145, 7.383, 7.922], [10.11, 0.345, 8.614], [6.3, 5.398, 10.439], [7.04, 0.579, 12.737], [3.353, 3.581, 9.723], [0.971, 0.713, 7.851], [4.201, 2.12, 5.856], [4.209, 0.537, 5.494], [8.827, 8.846, 5.947], [3.72, 3.013, 12.324], [8.752, 10.235, 9.232], [0.707, 1.694, 6.568], [6.186, 9.282, 5.926], [2.077, 8.446, 6.689], [9.853, 7.606, 6.257], [4.667, 9.713, 6.314], [5.007, 2.739, 15.385], [5.013, 1.23, 10.041], [7.443, 4.973, 11.505], [6.54, 4.572, 9.058], [0.854, 7.152, 8.886], [8.692, 3.967, 11.315], [7.365, 2.613, 7.561], [4.83, 5.163, 11.068], [4.688, 10.034, 7.903], [1.001, 8.333, 10.022], [0.755, 6.961, 12.222], [1.087, 9.622, 12.403], [2.635, 8.364, 14.416], [10.065, 7.369, 7.883], [2.804, 2.816, 5.283], [7.881, 3.848, 8.478], [4.151, 10.167, 13.068], [8.405, 1.083, 12.019], [1.689, 9.894, 7.293], [1.978, 3.761, 7.56], [10.071, 4.656, 11.788], [6.594, 6.938, 10.091], [3.549, 8.567, 6.013], [7.71, 10.076, 7.95], [3.692, 8.639, 13.255], [0.806, 5.567, 11.359], [2.926, 2.761, 8.428], [8.186, 3.61, 5.264], [1.425, 3.113, 6.174], [8.593, 8.766, 9.94], [0.211, 10.196, 13.707], [9.957, 8.921, 14.366], [7.204, 8.302, 10.672], [8.386, 2.684, 12.188], [9.689, 0.568, 12.758], [1.488, 8.339, 11.576], [9.304, 6.249, 5.52], [7.235, 2.443, 5.938], [7.643, 9.903, 6.339], [7.726, 0.898, 5.648], [8.813, 3.514, 9.753], [2.195, 4.846, 11.816], [0.268, 4.088, 5.604], [0.856, 7.983, 5.705], [8.325, 4.764, 23.684], [9.498, 8.335, 20.103], [1.781, 3.011, 23.308], [9.404, 4.485, 20.108], [8.322, 1.265, 23.679], [0.309, 10.013, 21.922], [9.696, 8.262, 22.209], [7.479, 7.198, 14.887], [6.702, 9.656, 14.904], [0.307, 3.014, 21.92], [5.465, 6.716, 19.4], [4.355, 1.154, 20.088], [9.37, 9.758, 17.995], [3.032, 10.019, 21.724], [0.186, 6.427, 18.987], [1.781, 10.012, 23.31], [1.782, 6.511, 23.303], [7.032, 6.512, 23.311], [5.196, 4.309, 15.655], [3.495, 3.064, 19.519], [4.447, 8.264, 22.206], [2.909, 10.084, 19.498], [3.076, 8.264, 23.676], [8.03, 9.807, 19.52], [7.56, 3.182, 19.656], [5.898, 1.627, 16.248], [7.028, 3.012, 23.308], [1.634, 9.883, 17.881], [0.208, 2.773, 19.216], [8.661, 6.427, 19.5], [0.632, 1.263, 23.736], [7.053, 7.914, 19.724], [3.076, 4.762, 23.674], [9.695, 1.262, 22.208], [9.454, 2.776, 16.004], [5.884, 8.266, 23.736], [5.557, 3.011, 21.918], [1.766, 8.358, 19.922], [7.098, 1.122, 19.791], [4.194, 5.041, 20.071], [5.685, 0.968, 18.281], [3.034, 6.514, 21.72], [0.576, 2.375, 17.245], [5.56, 6.514, 21.921], [4.443, 1.262, 22.208], [0.634, 4.765, 23.734], [9.692, 1.346, 20.137], [8.283, 10.013, 21.725], [7.03, 10.012, 23.308], [9.693, 4.763, 22.209], [8.326, 8.262, 23.682], [3.589, 5.276, 16.771], [0.634, 8.26, 23.734], [2.008, 6.226, 19.815], [0.365, 8.452, 18.428], [6.839, 9.892, 17.845], [8.189, 4.15, 15.658], [1.972, 1.58, 19.399], [1.667, 4.201, 19.722], [8.282, 6.512, 21.726], [0.31, 6.512, 21.914], [5.883, 4.762, 23.733], [3.249, 3.541, 17.582], [8.251, 6.898, 17.555], [4.446, 4.762, 22.204], [5.881, 1.262, 23.734], [3.028, 3.008, 21.721], [3.074, 1.264, 23.684], [5.668, 2.978, 18.752], [8.279, 3.016, 21.724], [5.269, 6.32, 17.439], [5.562, 10.014, 21.915], [0.089, 7.755, 16.566], [0.234, 3.387, 14.621], [2.099, 1.027, 16.612], [6.634, 8.236, 13.819], [3.446, 2.335, 15.183], [8.773, 2.978, 18.106], [2.72, 6.502, 18.026], [3.9, 0.261, 17.767], [7.033, 5.664, 16.302], [6.966, 5.209, 19.52], [4.965, 1.282, 12.232], [5.829, 2.245, 14.001], [1.067, 0.558, 14.745], [8.497, 1.118, 15.303], [0.985, 7.248, 14.838], [4.356, 8.303, 20.032], [8.568, 8.738, 16.294], [8.273, 0.747, 10.406], [2.118, 3.623, 14.07], [2.36, 5.442, 15.141], [6.899, 0.921, 14.715]]}, "structure_after_r2SCAN": {"cell_angstrom": [10.5, 10.5, 29.0], "elements": "O O O Si O O Si Si O O O O O O Si O O Si Si O O O Si O O Si Si Si Si O O O Si Si O O O O O O O O O Si O Si O O O O O O Si Si Si O Si O Si O Si O O Si O Si Si O O O O O O O Hf O O O Hf O O O Hf O O O O Hf Hf Hf O Hf Hf Hf O Hf Hf O Hf O Hf Hf O O O Hf Hf O O O O O Hf O O O Hf O O O Hf Hf O Hf O Hf Hf O O O O O O O O O Hf O O O O O O O O O Lu Ge O O O O Lu O Lu O O O Lu O Lu O Lu O Ge", "tags": "001010111011001110000110000011110101011110001100110011000111111100001100212122211211121222112121112111212212211112122212222121111112221122221212111111111111111111111", "positions_angstrom": [[1.993, 1.491, 8.858], [4.124, 2.274, 7.461], [3.101, 7.993, 11.599], [9.264, 4.665, 5.937], [5.098, 7.476, 13.245], [5.684, 2.677, 5.43], [5.354, 10.381, 9.295], [3.611, 4.094, 11.191], [7.536, 8.197, 12.189], [8.797, 4.752, 7.492], [6.052, 9.281, 10.154], [0.827, 5.763, 9.7], [2.145, 7.383, 7.922], [10.11, 0.345, 8.614], [6.324, 5.358, 10.449], [7.078, 0.413, 12.649], [3.4, 3.586, 9.686], [0.971, 0.713, 7.851], [4.201, 2.12, 5.856], [4.209, 0.537, 5.494], [8.827, 8.846, 5.947], [3.739, 2.912, 12.251], [8.759, 10.21, 9.227], [0.707, 1.694, 6.568], [6.186, 9.282, 5.926], [2.077, 8.446, 6.689], [9.853, 7.606, 6.257], [4.667, 9.713, 6.314], [5.076, 2.5, 15.305], [5.031, 1.194, 10.034], [7.469, 4.9, 11.493], [6.536, 4.544, 9.05], [0.854, 7.152, 8.886], [8.713, 3.883, 11.315], [7.365, 2.613, 7.561], [4.862, 5.117, 11.08], [4.688, 10.034, 7.903], [0.961, 8.333, 9.999], [0.764, 6.893, 12.152], [1.182, 9.558, 12.38], [2.71, 8.089, 14.232], [10.065, 7.369, 7.883], [2.804, 2.816, 5.283], [7.881, 3.848, 8.478], [4.224, 9.951, 12.945], [8.441, 0.985, 12.001], [1.689, 9.894, 7.293], [1.978, 3.761, 7.56], [10.102, 4.583, 11.72], [6.633, 6.879, 10.043], [3.549, 8.567, 6.013], [7.71, 10.076, 7.95], [3.764, 8.421, 13.092], [0.833, 5.498, 11.309], [2.926, 2.761, 8.428], [8.186, 3.61, 5.264], [1.425, 3.113, 6.174], [8.612, 8.724, 9.88], [0.231, 10.054, 13.677], [9.994, 8.729, 14.233], [7.244, 8.236, 10.635], [8.417, 2.589, 12.169], [9.743, 0.433, 12.672], [1.51, 8.275, 11.539], [9.304, 6.249, 5.52], [7.235, 2.443, 5.938], [7.643, 9.903, 6.339], [7.726, 0.898, 5.648], [8.813, 3.468, 9.731], [2.224, 4.788, 11.748], [0.268, 4.088, 5.604], [0.856, 7.983, 5.705], [8.449, 4.439, 23.499], [9.612, 8.015, 19.926], [1.905, 2.686, 23.123], [9.514, 4.155, 19.912], [8.447, 0.939, 23.495], [0.433, 9.687, 21.738], [9.82, 7.936, 22.024], [7.5, 6.932, 14.765], [6.705, 9.422, 14.789], [0.431, 2.688, 21.736], [5.583, 6.394, 19.244], [4.451, 0.818, 19.906], [9.515, 9.48, 17.859], [3.156, 9.694, 21.54], [0.278, 6.106, 18.808], [1.906, 9.687, 23.126], [1.906, 6.185, 23.119], [7.156, 6.186, 23.127], [5.272, 4.07, 15.536], [3.617, 2.755, 19.34], [4.572, 7.939, 22.022], [3.083, 9.658, 19.332], [3.2, 7.939, 23.492], [8.159, 9.495, 19.372], [7.675, 2.851, 19.483], [5.959, 1.352, 16.134], [7.152, 2.686, 23.124], [1.778, 9.536, 17.734], [0.309, 2.507, 19.032], [8.772, 6.115, 19.33], [0.757, 0.938, 23.552], [7.158, 7.601, 19.571], [3.2, 4.436, 23.49], [9.819, 0.937, 22.024], [9.559, 2.516, 15.815], [6.008, 7.94, 23.552], [5.682, 2.686, 21.734], [1.856, 8.022, 19.791], [7.217, 0.798, 19.642], [4.321, 4.726, 19.881], [5.797, 0.632, 18.15], [3.158, 6.188, 21.536], [0.694, 2.281, 17.036], [5.684, 6.188, 21.737], [4.567, 0.936, 22.024], [0.759, 4.44, 23.549], [9.824, 1.051, 19.941], [8.407, 9.687, 21.541], [7.155, 9.687, 23.124], [9.818, 4.437, 22.024], [8.45, 7.937, 23.497], [3.668, 5.034, 16.646], [0.759, 7.934, 23.55], [2.081, 5.91, 19.679], [0.478, 8.143, 18.266], [6.998, 9.586, 17.654], [8.281, 3.881, 15.471], [2.105, 1.312, 19.037], [1.791, 3.892, 19.563], [8.406, 6.187, 21.541], [0.434, 6.186, 21.73], [6.008, 4.437, 23.549], [3.382, 3.254, 17.391], [8.352, 6.649, 17.402], [4.571, 4.437, 22.02], [6.006, 0.936, 23.55], [3.153, 2.682, 21.537], [3.198, 0.938, 23.5], [5.766, 2.644, 18.583], [8.404, 2.69, 21.54], [5.346, 6.072, 17.284], [5.686, 9.688, 21.731], [0.155, 7.486, 16.4], [0.235, 3.166, 14.334], [2.226, 0.819, 16.657], [6.676, 8.007, 13.724], [3.546, 2.028, 15.04], [8.837, 2.644, 17.907], [2.789, 6.232, 17.892], [4.059, -0.127, 17.6], [7.136, 5.376, 16.211], [7.084, 4.891, 19.263], [4.982, 1.153, 12.24], [5.934, 2.076, 13.927], [1.052, 0.398, 14.754], [8.562, 0.847, 15.177], [1.037, 6.99, 14.694], [4.463, 8.015, 19.825], [8.606, 8.512, 16.195], [8.277, 0.72, 10.374], [2.17, 3.359, 14.019], [2.419, 5.195, 15.03], [6.944, 0.683, 14.638]]}, "run_times": ["melt and quench of 2 cells with the learned potential PET-MAD, 64 runs (165 atoms): 2,014 to 6,081 s each on 4 vCPUs (AMD EPYC, Intel Xeon).", "r²SCAN relaxation, 128 runs (165 atoms): 111 to 1,196 s each on 16 vCPUs (AMD EPYC, Intel Xeon).", "HSE06 single point, 4 runs (165 atoms): 721 to 975 s each on 16 vCPUs (AMD EPYC, Intel Xeon)."]}